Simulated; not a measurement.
{"formula": "La2Mg5Ag5", "space_group": "Pmmm", "property": "relaxed structure and formation energy", "method": {"name": "r²SCAN", "program": "dft", "known_error": "On alloys and other crystals with few anions or none in our tests, it missed measured formation enthalpies by 0.05 eV per atom and volumes by 1.5% on average. Its competing phases and elements may have used any of our builds. Put on one zero, their energies agreed within 0.13 meV per atom in nine of ten, but about one magnetic run in fifty ended in another state."}, "notes": ["A learned potential took the relaxation's first steps, and DFT finished it. No distortion of lower symmetry was looked for, except any that an order of spins or orbitals brings, so the crystal may be unstable against one.", "The hull is built from a list of measured and predicted phases of these elements, in the same method. Most of those were relaxed by a learned potential and then loosely by DFT, which in a few left the potential's cell as it was.", "In our tests the cohesive energies of 22 transition metals missed by 0.4 eV per atom on average, and a compound carries its elements' errors in proportion.", "The states at the Fermi level are averaged over about 0.1 eV.", "A label such as La1 counts that element's sites, in the structure's order.", "The formation energy is relative to double hcp La, hcp Mg and fcc Ag.", "Our list of phases has no other structure of this formula, so none was compared."], "values": {"formation_energy_eV_per_atom": -0.241, "energy_above_hull_meV_per_atom": 7, "cohesive_energy_eV_per_atom": 2.8, "band_gap_eV": 0.0, "states_at_fermi_level_per_eV_per_atom": 0.64, "unenhanced_sommerfeld_coefficient_mJ_per_K2_per_mol_of_atoms": 1.51, "density_g_per_cm3": 5.75, "volume_Å3_per_atom": 22.59, "magnetic_order": "none", "dimensions_of_bonding": 3, "is_polar": false, "nearest_neighbours_Å": {"Mg–Ag": 2.78, "La–Ag": 3.29}, "neighbours": {"La1": "10 Ag (2 at 3.29, 4 at 3.35 and 4 at 3.75 Å) and 8 Mg at 3.64 Å", "La2": "6 Ag (2 at 3.30 and 4 at 3.36 Å) and 12 Mg (4 at 3.75 and 8 at 3.77 Å)", "Mg1": "4 Ag at 2.87 Å, 4 Mg at 2.96 Å and 4 La at 3.75 Å [icosahedron]", "Mg2": "5 Ag (1 at 2.78, 2 at 2.86 and 2 at 2.91 Å), 3 Mg (1 at 2.91, 1 at 2.93 and 1 at 2.96 Å) and 4 La (2 at 3.64 and 2 at 3.77 Å) [icosahedron]", "Ag1": "4 Mg at 2.78 Å, 4 Ag at 2.87 Å and 4 La at 3.75 Å [icosahedron]", "Ag2": "6 Mg (2 at 2.87 and 4 at 2.91 Å), 3 La (1 at 3.29 and 2 at 3.36 Å) and 3 Ag (1 at 3.31 and 2 at 3.35 Å)", "Ag3": "4 Mg at 2.86 Å, 5 Ag (2 at 2.87, 1 at 3.29 and 2 at 3.35 Å) and 3 La (1 at 3.30 and 2 at 3.35 Å)"}, "lowest_mixture_of_other_formulas": [{"formula": "LaMg3Ag2", "space_group": "P6/mmm", "share_of_atoms": 0.5, "formation_energy_eV_per_atom": -0.231, "structure_is_from": "Alexandria"}, {"formula": "LaMg2Ag4", "space_group": "I4/mmm", "share_of_atoms": 0.389, "formation_energy_eV_per_atom": -0.273, "structure_is_from": "OQMD"}, {"formula": "LaMg2Ag", "space_group": "Cmcm", "share_of_atoms": 0.111, "formation_energy_eV_per_atom": -0.238, "structure_is_from": "OQMD"}], "energy_above_that_mixture_meV_per_atom": 7}, "structure": {"cell": {"a": 4.696, "b": 5.838, "c": 9.886}, "sites": [["La", "1a", 0, 0, 0], ["La", "1g", 0, 0.5, 0.5], ["Mg", "1d", 0.5, 0, 0.5], ["Mg", "4v", 0.5, 0.2509, 0.2399], ["Ag", "1f", 0.5, 0.5, 0], ["Ag", "2q", 0, 0, 0.3324], ["Ag", "2r", 0, 0.5, 0.1663]], "relaxed_in": "r²SCAN", "before_relaxation": {"source": "a calculated one from the Alexandria database", "space_group": "Pmmm", "cell": {"a": 4.637, "b": 5.895, "c": 10.074}, "sites": [["La", "1a", 0, 0, 0], ["La", "1g", 0, 0.5, 0.5], ["Mg", "1d", 0.5, 0, 0.5], ["Mg", "4v", 0.5, 0.2503, 0.2401], ["Ag", "1f", 0.5, 0.5, 0], ["Ag", "2q", 0, 0, 0.3326], ["Ag", "2r", 0, 0.5, 0.1694]]}}, "notes_on_the_results": {"notes": ["The relaxed crystal is itself among the listed phases, one from Alexandria.", "No lower state came from starting with parallel or opposed spins."]}, "run_times": {"relaxation_and_ground_state": ["The learned potential PET-MAD, first guess at the structure, which DFT may not use (12 atoms): 13 s on 4 vCPUs (AMD EPYC).", "r²SCAN single point, 8 runs (12 atoms): from 13 s (120 k-points, light settings) to 37 s (36 k-points, spin-polarised) on 4 vCPUs (AMD EPYC), summing to 2.8 min.", "r²SCAN single point, 5 runs: from 11 s (12 atoms, 336 k-points) to 41 s (24 atoms, 72 k-points, spin-polarised, light settings) on 16 vCPUs (AMD EPYC), summing to 1.8 min.", "r²SCAN relaxation (12 atoms, 144 k-points, 6 steps): 12 s on 16 vCPUs (AMD EPYC).", "r²SCAN single point with band energies (12 atoms, 180 k-points, bands at 174 k-points): 16 s on 16 vCPUs (AMD EPYC).", "Together these used 48 vCPU-minutes."]}}